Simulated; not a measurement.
{"series": "on α-cristobalite SiO₂(101) with 4.9 single silanols per nm²: Ta(NtBu)L₃ binds at O–H and loses L as HL", "what_changes": "the ligand L", "about": "These values are gathered from the members' own records, and the series may have further members that aren't given here. A pair of members is compared in the methods that have both. The methods disagree on it if two put it in opposite orders, each by more than any stated margin, and it's otherwise too close to tell if one is within that margin. Signs are counted likewise. A percentage is null where the mean size is within the margin. Agreement between methods doesn't show that they're right.", "quantities": [{"quantity": "the adsorption energy, in eV", "methods_and_checks": ["Plane-wave PAW DFT on slabs in VASP 6.6.1, with no zero-point terms. A learned potential proposed the structures, r²SCAN+rVV10 converged them, and any other method is a single point on those. This sort of step missed our check against measurements. Against 4 measured apparent activation energies, of silanes with silica's OH and of water with Al–CH₃, with zero-point terms added, r²SCAN+rVV10 was off by 0.27 eV on average (31% of their mean size), and too low in 2. On the same structures the error was 0.26 eV (30%) in HSE06-D3(BJ), 0.28 eV (33%) in rev-vdW-DF2, 0.48 eV (56%) in RPBE. Of 5 differences over 0.3 eV between those cases, r²SCAN+rVV10 had the right sign in 3, and was off by 0.45 eV (55%) on average. One reference was measured in supercritical CO₂, and one is our slope through two measured rates. No barrier of a metal precursor, or on a nitride, was checked. As a rough test of energies, one molecule's ligand exchanges in r²SCAN+rVV10 released this share of a whole cycle's measured heat, which includes the film's condensation: 72% for Al₂O₃. These checks, and any counts of repeated searches, are from calculations in our DFT code, another code. On our DFT code's structures for 81 cases, VASP's barriers and energies differed from that code's by a mean 0.016 eV in r²SCAN+rVV10 (1.4% of their mean size), by 0.009 eV or less in HSE06-D3(BJ) and RPBE (under 1%), and by 0.031 eV in rev-vdW-DF2 (3%). In the 38 quickest of 64 cases that were repeated whole, r²SCAN+rVV10's values differed by a median 0.013 eV (1%). But three of those searches ended with another path or site, and had values up to fourfold, or 1.5 eV, apart. RPBE has no dispersion term, so can put a state that dispersion binds, as it does a large adsorbed molecule, far too high. The methods' agreement is therefore also counted without it. A value “on a cluster” is a hybrid's on the slab, corrected to the named method on a cluster that is cut from it, and so isn't independent of that hybrid's."], "members": [{"member": "NEtMe", "r²SCAN+rVV10": -1.2, "HSE06-D3(BJ)": -1.29, "rev-vdW-DF2": -1.12, "RPBE": 0.19, "ωB97M-V on a cluster": -1.27}, {"member": "NMe₂", "note": "Its own record lists a doubt.", "r²SCAN+rVV10": -1.19, "HSE06-D3(BJ)": -1.23, "rev-vdW-DF2": -1.08, "RPBE": 0.23, "ωB97M-V on a cluster": -1.18}], "agreement": {"margin": 0.03, "all methods but RPBE and ωB97M-V on a cluster": {"on_each_member's_sign": {"agree": 2, "disagree": 0}, "on_each_pair's_order": {"agree": 0, "disagree": 0, "too_close_to_tell": 1}}, "all methods": {"on_each_member's_sign": {"agree": 0, "disagree": 2}, "on_each_pair's_order": {"agree": 0, "disagree": 0, "too_close_to_tell": 1}}, "HSE06-D3(BJ) against r²SCAN+rVV10": {"on_each_member's_sign": {"agree": 2, "disagree": 0}, "on_each_pair's_order": {"agree": 0, "disagree": 0, "too_close_to_tell": 1}, "mean_difference": -0.065, "mean_absolute_difference_as_percent_of_the_mean_size": 5.4, "mean_absolute_difference_in_changes_between_members_as_percent_of_their_mean_size": null}, "rev-vdW-DF2 against r²SCAN+rVV10": {"on_each_member's_sign": {"agree": 2, "disagree": 0}, "on_each_pair's_order": {"agree": 0, "disagree": 0, "too_close_to_tell": 1}, "mean_difference": 0.095, "mean_absolute_difference_as_percent_of_the_mean_size": 7.9, "mean_absolute_difference_in_changes_between_members_as_percent_of_their_mean_size": null}, "RPBE against r²SCAN+rVV10": {"on_each_member's_sign": {"agree": 0, "disagree": 2}, "on_each_pair's_order": {"agree": 0, "disagree": 0, "too_close_to_tell": 1}, "mean_difference": 1.4, "mean_absolute_difference_as_percent_of_the_mean_size": 117.6, "mean_absolute_difference_in_changes_between_members_as_percent_of_their_mean_size": null}, "ωB97M-V on a cluster against r²SCAN+rVV10": {"on_each_member's_sign": {"agree": 2, "disagree": 0}, "on_each_pair's_order": {"agree": 0, "disagree": 0, "too_close_to_tell": 1}, "mean_difference": -0.03, "mean_absolute_difference_as_percent_of_the_mean_size": 3.3, "mean_absolute_difference_in_changes_between_members_as_percent_of_their_mean_size": null}}}, {"quantity": "the reaction energy, in eV", "methods_and_checks": ["Plane-wave PAW DFT on slabs in VASP 6.6.1, with no zero-point terms. A learned potential proposed the structures, r²SCAN+rVV10 converged them, and any other method is a single point on those. This sort of step missed our check against measurements. Against 4 measured apparent activation energies, of silanes with silica's OH and of water with Al–CH₃, with zero-point terms added, r²SCAN+rVV10 was off by 0.27 eV on average (31% of their mean size), and too low in 2. On the same structures the error was 0.26 eV (30%) in HSE06-D3(BJ), 0.28 eV (33%) in rev-vdW-DF2, 0.48 eV (56%) in RPBE. Of 5 differences over 0.3 eV between those cases, r²SCAN+rVV10 had the right sign in 3, and was off by 0.45 eV (55%) on average. One reference was measured in supercritical CO₂, and one is our slope through two measured rates. No barrier of a metal precursor, or on a nitride, was checked. As a rough test of energies, one molecule's ligand exchanges in r²SCAN+rVV10 released this share of a whole cycle's measured heat, which includes the film's condensation: 72% for Al₂O₃. These checks, and any counts of repeated searches, are from calculations in our DFT code, another code. On our DFT code's structures for 81 cases, VASP's barriers and energies differed from that code's by a mean 0.016 eV in r²SCAN+rVV10 (1.4% of their mean size), by 0.009 eV or less in HSE06-D3(BJ) and RPBE (under 1%), and by 0.031 eV in rev-vdW-DF2 (3%). In the 38 quickest of 64 cases that were repeated whole, r²SCAN+rVV10's values differed by a median 0.013 eV (1%). But three of those searches ended with another path or site, and had values up to fourfold, or 1.5 eV, apart. RPBE has no dispersion term, so can put a state that dispersion binds, as it does a large adsorbed molecule, far too high. The methods' agreement is therefore also counted without it. A value “on a cluster” is a hybrid's on the slab, corrected to the named method on a cluster that is cut from it, and so isn't independent of that hybrid's."], "members": [{"member": "NEtMe", "r²SCAN+rVV10": -1.67, "HSE06-D3(BJ)": -1.79, "rev-vdW-DF2": -1.56, "RPBE": -0.91}, {"member": "NMe₂", "note": "Its own record lists a doubt. In RPBE another of its products lies lower.", "r²SCAN+rVV10": -1.67, "HSE06-D3(BJ)": -1.8, "rev-vdW-DF2": -1.49, "RPBE": -0.57}], "agreement": {"margin": 0.03, "all methods but RPBE": {"on_each_member's_sign": {"agree": 2, "disagree": 0}, "on_each_pair's_order": {"agree": 0, "disagree": 0, "too_close_to_tell": 1}}, "all methods": {"on_each_member's_sign": {"agree": 2, "disagree": 0}, "on_each_pair's_order": {"agree": 0, "disagree": 0, "too_close_to_tell": 1}}, "HSE06-D3(BJ) against r²SCAN+rVV10": {"on_each_member's_sign": {"agree": 2, "disagree": 0}, "on_each_pair's_order": {"agree": 0, "disagree": 0, "too_close_to_tell": 1}, "mean_difference": -0.125, "mean_absolute_difference_as_percent_of_the_mean_size": 7.5, "mean_absolute_difference_in_changes_between_members_as_percent_of_their_mean_size": null}, "rev-vdW-DF2 against r²SCAN+rVV10": {"on_each_member's_sign": {"agree": 2, "disagree": 0}, "on_each_pair's_order": {"agree": 0, "disagree": 0, "too_close_to_tell": 1}, "mean_difference": 0.145, "mean_absolute_difference_as_percent_of_the_mean_size": 8.7, "mean_absolute_difference_in_changes_between_members_as_percent_of_their_mean_size": null}, "RPBE against r²SCAN+rVV10": {"on_each_member's_sign": {"agree": 2, "disagree": 0}, "on_each_pair's_order": {"agree": 0, "disagree": 0, "too_close_to_tell": 1}, "mean_difference": 0.93, "mean_absolute_difference_as_percent_of_the_mean_size": 55.7, "mean_absolute_difference_in_changes_between_members_as_percent_of_their_mean_size": null}}}]}